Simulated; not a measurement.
{"property": "how strain changes a hop's barrier", "host": "bixbyite Sc2O3", "formula": "Sc2O3", "defect": "F on a site of O paired with a vacancy of O", "symbol": "F_O–v_O", "method": "Plane-wave PAW DFT, in a supercell of 160 sites with one k-point away from Γ, Gaussian smearing of 0.01 eV and no symmetry, at 0 K and without vibrations, dispersion or spin–orbit coupling. The starts are the lowest form and the highest saddle of the lowest path for long-range travel that a search with elastic bands had found in r²SCAN, without strain and with an older build. That path keeps the vacancy within 4.4 Å of the guest. r²SCAN relaxed the atoms to 0.005 eV/Å without strain, and to 0.01 at each strain of the series. The saddle, to twice those forces, came from a minimum-mode search that tested its curvature and order once but not its ends, and was mostly followed by relaxations across that mode and our own Newton steps along it. HSE06 and PBEsol each moved the atoms again, without strain. Each method has its own lattice and elastic constants, and its cutoff's middle is 570 eV in r²SCAN, 510 eV in HSE06 and 510 eV in PBEsol. Each relaxed cell was searched for lower electronic states. A strained one starts from the unstrained structure and magnetic order, so another form may come lower under strain. Dipoles come from the stress less the perfect supercell's, averaged over the defect's own symmetry. Charged formation energies have Kumagai and Oba's correction, with r²SCAN's static permittivity and its slope in the strain. Their dipoles take the band edge's own slope, in place of the program's estimated offset. A barrier is a plain difference of energies.", "known_error": "This kind missed its check against measurements. The main methods missed five measured migration volumes, all small, by 93% of their mean size on average. Only one was in a host with a gap, germanium, where r²SCAN has the right sign but over twice the size. No saddle's anisotropy was checked. A migration volume can depend on the supercell's size, mostly in oxides and Ge. In r²SCAN a larger supercell changed 13 of 77 migration volumes by over 10% and 0.5 Å³, with a median of 19% among those. Ten of them were among the 32 in oxides, and two among the five in Ge.", "definitions": "Strain and stress are positive in tension. The conventional cell's a lies along x and its b in the plane of x and y, and tensors are listed as xx, yy, zz, yz, xz and xy. The elastic dipole is minus the formation energy's slope in the strain, with the atoms' chemical potentials fixed. The relaxation volume is that energy's slope in the pressure, where 1 Å³ is 6.24 meV/GPa. It's the crystal's change of volume at a fixed number of sites. An atom's listed neighbours are only its nearest, and may leave out bonds that are over about a tenth longer. So these volumes and the series leave out the new site that a vacancy's atom may take elsewhere, which its formation volume and enthalpy would include. A charged defect's values depend on where its electrons go, and have the Fermi level tied to the valence band's top unless they name the conduction band. Where a strain splits either edge, dipoles and slopes take its mean. The barrier is the saddle's energy over the lowest form's, which needn't lie beside it, and leaves out the defect's formation. The migration dipole is the saddle's less the mean over the lowest form's orientations, and a positive migration volume means that pressure raises the barrier. Under biaxial strain the crystal is a film on the named plane with a free face, and under uniaxial stress a bar along the named direction with free sides, both by linear elasticity. Slopes are for the printed orientation under each equivalent plane or direction. The series takes at each sign the one that lowers the energy most, as if the defect could turn, and does so for the form and the saddle separately, so it gives the easiest copy of this hop, which needn't be enough for long-range travel. The barrier's slopes hold only while a strain splits the lowest form's orientations by less than kT.", "notes": ["The guest and the vacancy have formal charges of one sign, so the pair may not stay together.", "Another saddle on the path lay within 0.15 eV of this one, and could become the highest under strain.", "Another form lay within 0.15 eV of the lowest, and could fall below it under strain.", "At the charge +3: In the search this pair lay above its separated parts at every Fermi level, so it isn't bound, and would last only while they can't move.", "This charge needn't be the stable one at a given Fermi level."], "host_crystal": {"space_group": "Ia-3", "a_b_c_Å": {"r²SCAN": [9.834, 9.834, 9.834], "HSE06": [9.825, 9.825, 9.825], "PBEsol": [9.788, 9.788, 9.788]}, "volume_per_atom_Å3": {"r²SCAN": 11.89, "HSE06": 11.85, "PBEsol": 11.72}, "bulk_modulus_GPa": {"r²SCAN": 182, "HSE06": 182, "PBEsol": 179}, "elastic_constants_in_r²SCAN_GPa": {"C11": 288, "C12": 129, "C44": 93}, "band_gap_eV": {"r²SCAN": 4.44, "HSE06": 5.71, "PBEsol": 3.86}, "gap_under_pressure_meV_per_GPa": {"r²SCAN": 8.3, "HSE06": 8.1, "PBEsol": 6.1}}, "lowest_form": {"charge": 3, "net_spin_μB": 0, "structure_in_r²SCAN": {"point_group_within_0.1_Å": "1", "in_words": "One F has 4 Sc at 2.17 to 2.30 Å, and lies on a site of O, which in the perfect crystal has 4 neighbours at a mean 2.12 Å. A site of O, which in the perfect crystal has 4 neighbours at a mean 2.12 Å, is empty, with 4 Sc at 2.29 to 2.41 Å from its middle.", "nearest_atoms_Å": ["F 1.17 -1.06 -1.53", "Sc -0.43 0.04 -2.50", "Sc 2.52 -0.34 0.10", "Sc 2.54 -2.57 -2.49", "Sc 0.49 -0.12 2.57", "Sc -0.05 -2.56 -0.29", "Sc 0.07 2.59 0.24", "Sc -2.61 2.62 2.55", "Sc -2.64 0.25 -0.20"]}, "Bader_charges_and_volumes_in_r²SCAN": "F -0.84 e and 12.5 Å³; the perfect host's O -1.40 e and 14.1 Å³; the perfect host's Sc +2.10 e and 8.6 Å³", "elastic_dipole_eV": {"r²SCAN": [6.4, 5.9, 5.4, 3.1, 0.1, 0.1], "HSE06": [6.4, 5.9, 5.4, 3.0, 0.2, -0.2], "PBEsol": [6.6, 6.0, 5.5, 2.8, 0.1, 0.2]}, "relaxation_volume_Å3": {"r²SCAN": 5.2, "HSE06": 5.2, "PBEsol": 5.4}, "relaxation_volume_with_the_Fermi_level_at_the_conduction_band_Å3": {"r²SCAN": 9.1, "HSE06": 9.1, "PBEsol": 8.3}}, "saddle": {"charge": 3, "net_spin_μB": 0, "structure_in_r²SCAN": {"point_group_within_0.1_Å": "1", "in_words": "One F has 4 Sc at 2.15 to 2.27 Å, and lies on a site of O, which in the perfect crystal has 4 neighbours at a mean 2.12 Å. One O lies between the sites, with 2 Sc at 1.89 to 1.93 Å. A site of O, which in the perfect crystal has 4 neighbours at a mean 2.12 Å, is empty, with 4 Sc at 2.19 to 2.36 Å from its middle. A site of O, which in the perfect crystal has 4 neighbours at a mean 2.12 Å, is empty, with 4 Sc at 2.20 to 2.42 Å from its middle. The host's other largest moves are Sc by 0.33 Å.", "nearest_atoms_Å": ["O -0.49 -0.86 0.38", "F 1.73 2.05 -1.06", "Sc 0.62 0.66 0.15", "Sc -2.19 -1.73 0.65", "Sc 0.06 3.10 -2.02", "Sc 0.96 -1.96 -1.96", "Sc 3.06 2.73 0.62", "Sc 3.08 0.49 -2.01", "Sc -2.10 0.69 -1.96", "Sc 0.18 -2.06 3.03", "Sc -2.10 0.67 3.08"]}, "Bader_charges_and_volumes_in_r²SCAN": "F -0.84 e and 12.4 Å³; O -1.36 e and 18.4 Å³", "elastic_dipole_eV": {"r²SCAN": [10.5, 11.4, 7.6, -2.5, -0.1, -1.4], "HSE06": [10.8, 11.5, 7.9, -2.6, -0.3, -1.7], "PBEsol": [10.6, 11.3, 7.8, -2.4, 0.0, -1.2]}, "relaxation_volume_Å3": {"r²SCAN": 8.6, "HSE06": 8.9, "PBEsol": 8.8}, "relaxation_volume_with_the_Fermi_level_at_the_conduction_band_Å3": {"r²SCAN": 12.6, "HSE06": 12.8, "PBEsol": 11.8}}, "hop": {"largest_moves_between_its_ends": "O by (0.0, -0.4, -2.2) Å", "barrier_eV": {"r²SCAN": 1.12, "HSE06": 1.11, "PBEsol": 1.08}, "migration_dipole_eV": {"r²SCAN": [4.6, 5.5, 1.7, -2.5, -0.1, -1.4], "HSE06": [4.9, 5.6, 2.0, -2.6, -0.3, -1.7], "PBEsol": [4.5, 5.3, 1.7, -2.4, 0.0, -1.2]}, "migration_volume_Å3": {"r²SCAN": 3.5, "HSE06": 3.7, "PBEsol": 3.4}, "slopes_of_the_barrier": {"meV_per_%_of_biaxial_strain": {"(0 0 1)": {"r²SCAN": -86, "HSE06": -87, "PBEsol": -82}, "(0 1 0)": {"r²SCAN": -14, "HSE06": -20, "PBEsol": -14}, "(1 0 0)": {"r²SCAN": -31, "HSE06": -34, "PBEsol": -28}}, "meV_per_%_of_strain_under_uniaxial_stress": {"[1 1 0]": {"r²SCAN": -16, "HSE06": -12, "PBEsol": -17}, "[1 -1 0]": {"r²SCAN": -49, "HSE06": -54, "PBEsol": -46}, "[1 0 -1]": {"r²SCAN": -6, "HSE06": -11, "PBEsol": -5}, "[1 0 1]": {"r²SCAN": -4, "HSE06": -4, "PBEsol": -5}, "[0 1 -1]": {"r²SCAN": -43, "HSE06": -45, "PBEsol": -40}, "[0 1 1]": {"r²SCAN": 20, "HSE06": 19, "PBEsol": 19}}}, "classical_rates_with_an_assumed_prefactor_of_1e13_per_s": {"at_400_°C": {"log10_of_hops_per_s": {"r²SCAN": 4.6, "HSE06": 4.7, "PBEsol": 4.9}, "factor_at_1_GPa_of_pressure": {"r²SCAN": 0.69, "HSE06": 0.67, "PBEsol": 0.69}, "range_of_the_methods_in_decades": 0.3}}}, "agreement_of_the_methods": "Each of the defect's volumes and slopes has 3 methods. Of the 13 that aren't close to zero, they agree on every sign, and their range is a median 9% of the largest size.", "series_in_r²SCAN": {"hydrostatic_pressure": {"volume_change_%": [-1.5, 0.0, 1.5], "pressure_GPa": [2.83, 0.0, -2.64], "lowest_form": {"mean_distance_from_F_to_its_4_nearest_Sc_Å": [2.222, 2.235, 2.249], "mean_distance_from_an_empty_site_of_O_to_its_neighbours_Å": [2.333, 2.35, 2.367]}, "saddle": {"mean_distance_from_F_to_its_4_nearest_Sc_Å": [2.204, 2.217, 2.23], "mean_distance_from_an_empty_site_of_O_to_its_neighbours_less_any_that_has_left_its_site_Å": [2.277, 2.293, 2.309]}, "barrier_eV": [1.179, 1.122, 1.061]}, "biaxial_strain_on_(0 0 1)_unless_another_is_named": {"strain_%": [-2.0, -1.0, 0.0, 1.0, 2.0], "stress_GPa": [-6.42, -3.11, 0.0, 2.92, 5.64], "volume_change_per_unit_strain": 1.1, "lowest_form": {"plane": ["(1 0 0)", "(1 0 0)", null, "(0 0 1)", "(0 0 1)"], "mean_distance_from_F_to_its_4_nearest_Sc_Å": [2.221, 2.228, 2.235, 2.246, 2.256], "mean_distance_from_an_empty_site_of_O_to_its_neighbours_Å": [2.331, 2.34, 2.35, 2.363, 2.377]}, "saddle": {"plane": ["(0 1 0)", "(0 1 0)", null, "(0 0 1)", "(0 0 1)"], "mean_distance_from_F_to_its_4_nearest_Sc_Å": [2.195, 2.206, 2.217, 2.226, 2.237], "mean_distance_from_an_empty_site_of_O_to_its_neighbours_less_any_that_has_left_its_site_Å": [2.265, 2.279, 2.293, 2.303, 2.312]}, "barrier_eV": [1.163, 1.144, 1.122, 1.044, 0.965]}, "uniaxial_stress_along_[1 1 0]_unless_another_is_named": {"strain_%": [-1.0, 0.0, 1.0], "stress_GPa": [-2.34, 0.0, 2.25], "volume_change_per_unit_strain": 0.42, "lowest_form": {"direction": ["[0 1 -1]", null, "[0 1 1]"], "mean_distance_from_F_to_its_4_nearest_Sc_Å": [2.231, 2.235, 2.237], "mean_distance_from_an_empty_site_of_O_to_its_neighbours_Å": [2.345, 2.35, 2.352]}, "saddle": {"direction": ["[0 1 1]", null, "[1 -1 0]"], "mean_distance_from_F_to_its_4_nearest_Sc_Å": [2.214, 2.217, 2.224], "mean_distance_from_an_empty_site_of_O_to_its_neighbours_less_any_that_has_left_its_site_Å": [2.288, 2.293, 2.3]}, "barrier_eV": [1.142, 1.122, 1.104]}}, "run_times": ["r²SCAN relaxation and search for lower states of the perfect supercell, in the DFT code (160 atoms): 311 s on 8 vCPUs (AMD EPYC).", "r²SCAN relaxation and search for lower states, in the DFT code (159 atoms): 296 s on 8 vCPUs (AMD EPYC 9755).", "r²SCAN relaxations and searches for lower states under strain of the perfect supercell, in the DFT code, 7 runs (160 atoms): 413 to 1,122 s each on 8 vCPUs (AMD EPYC).", "r²SCAN relaxations and searches for lower states under strain, in the DFT code (159 atoms): 3,192 s on 8 vCPUs (AMD EPYC 9755).", "r²SCAN saddle search and search for lower states, in the DFT code (159 atoms): 1,306 s on 8 vCPUs (AMD EPYC 9755).", "r²SCAN saddle searches and searches for lower states under strain, in the DFT code (159 atoms): 2,637 s on 8 vCPUs (AMD EPYC 9755).", "HSE06 relaxation and search for lower states of the perfect supercell, in the DFT code (160 atoms): 33 s on one H200.", "HSE06 relaxation and search for lower states, in the DFT code (159 atoms): 33 s on one H100.", "HSE06 saddle search and search for lower states, in the DFT code (159 atoms): 34 s on one H100.", "PBEsol relaxation and search for lower states of the perfect supercell, in the DFT code (160 atoms): 114 s on 8 vCPUs (AMD EPYC).", "PBEsol relaxation and search for lower states, in the DFT code (159 atoms): 182 s on 8 vCPUs (AMD EPYC 9755).", "PBEsol saddle search and search for lower states, in the DFT code (159 atoms): 189 s on 8 vCPUs (AMD EPYC 9755)."]}